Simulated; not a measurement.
{"formula": "Cs2RbPuO5", "space_group": "Immm", "property": "orbital make-up of the electronic states", "method": {"name": "r²SCAN+U (U = 1 eV on Pu), with Löwdin's projections of the states", "program": "dft", "known_error": "We haven't tested it with a U on an f shell, and without a U another choice of orbitals often changes a share by 10 to 60% of itself, and typically moves a centre by 0.1 eV, or by 0.3 for an early metal's d and 0.7 for a metal's p."}, "notes": ["The DFT code projects the states on free atoms' orbitals, made orthogonal by Löwdin's method, and our own script averages over energy, so counts and shares are approximate.", "A shell's centre is the mean energy of the middle 80% of its filled states, over all its element's atoms, and its marks are the means around their 10% and 90% points. Its count includes its share of the bonds, so a formally empty shell has one too.", "What a shell has below the lowest energy that is counted, as in the 2s bands of N, O and F, is left out, so its count can be short.", "Energies are from the valence-band top, and states are counted down to −12 eV, or −17 for Cs 5p and Rb 4p. A shell may have gaps between its marks, so its centre is a mean and needn't be a level. Weight in a distant band can pull a mark far out, and the centre too.", "The U lowers the filled states of the shell that it acts on and raises the empty ones, so these figures depend on its size.", "In reality the 5f states of Pu are much changed by spin–orbit coupling and by correlation, which are left out, so their figures are only a rough guide.", "The shares of the highest filled and the lowest empty state are means over any states that are degenerate with them. Those within 0.3 eV can differ, since a flatter band nearby can outweigh that state.", "The rest of the states lies in shells that aren't named, such as most elements' outer s, or in no orbital, as between the atoms. Most metals' empty p shells aren't projected on, so their neighbours' counts and shares take in part of that weight.", "The empty d shell of Cs isn't projected on, so the other atoms' shares take in part of that weight.", "The d shell of Pu is wide enough to take in part of the neighbours' states, so its weight in the filled states can be too high.", "These states are calculated without spin–orbit coupling, which would split Cs 5p and Rb 4p.", "The remaining notes are on the crystal's structure and ground state.", "With spin–orbit coupling a gap in r²SCAN+U is usually too narrow, so it needn't be nearer the real one than the gap without.", "r²SCAN+U can choose the wrong magnetic order, or give one to a crystal that really has none."], "caution": "The crystal's structure or ground state is in some doubt; see the notes after the results.", "structure": {"cell": {"a": 4.349, "b": 6.459, "c": 13.645}, "sites": [["Cs", "4i", 0, 0, 0.2751], ["Rb", "2b", 0, 0.5, 0.5], ["Pu", "2d", 0.5, 0, 0.5], ["O", "2c", 0.5, 0.5, 0], ["O", "8l", 0, 0.2894, 0.1007]], "relaxed_in": "r²SCAN+U (U = 1 eV on Pu)", "starting_structure": "a calculated one from the Alexandria database"}, "values": {"filled_shells": {"Cs 5p": {"electrons_per_atom": 5.9, "centre_eV": -7.55, "lower_mark_eV": -8.2, "upper_mark_eV": -6.6}, "Rb 4p": {"electrons_per_atom": 6.0, "centre_eV": -9.75, "lower_mark_eV": -9.9, "upper_mark_eV": -9.6}, "Pu 6d": {"electrons_per_atom": 1.7, "centre_eV": -3.07, "lower_mark_eV": -5.9, "upper_mark_eV": -2.3}, "Pu 5f": {"electrons_per_atom": 4.8, "centre_eV": -1.81, "lower_mark_eV": -2.8, "upper_mark_eV": -0.8}, "O 2p": {"electrons_per_atom": 4.7, "centre_eV": -1.92, "lower_mark_eV": -3.3, "upper_mark_eV": -0.3}}, "shares_within_0.3_eV_of_the_valence_band_top_percent": {"O 2p": 84, "Pu 5f": 7, "the rest": 9}, "shares_within_0.3_eV_of_the_conduction_band_bottom_percent": {"Pu 5f": 76, "O 2p": 19, "the rest": 5}, "shares_of_the_highest_filled_state_percent": {"O 2p": 80, "Pu 5f": 9, "the rest": 11}, "shares_of_the_lowest_empty_state_percent": {"Pu 5f": 80, "O 2p": 15, "the rest": 5}}, "ground_state": {"method": "r²SCAN+U", "program": "dft", "energy_above_hull_meV_per_atom": 0, "magnetic_order": "antiferromagnetic"}, "notes_on_the_results": {"notes": ["The highest energy at which Cs 5p holds most of the states is −6.93 eV, and the next band begins 3.30 eV above that. The highest energy at which Rb 4p holds most of the states is −9.58 eV, and the next band begins 1.20 eV above that.", "The remaining notes are on the crystal's structure and ground state.", "The ground state's moments on plutonium are the spins alone, without the orbital moments that spin–orbit coupling brings. The real moments on plutonium, and their order, may be quite different, or they may vanish.", "The electrons with a U may settle in several states, and this is the lowest that a search found in this cell."]}, "run_times": {"this_property": ["r²SCAN+U single point with density of states (18 atoms, 4×4×4 k-mesh, 648-point k-mesh for the density of states, spin-polarised): 2.0 min on 16 vCPUs (Intel Xeon)."]}}